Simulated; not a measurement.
{"formula": "Sr2WO5", "space_group": "Cmcm", "property": "spin–orbit splittings at the band edges", "method": {"name": "r²SCAN with spin–orbit coupling", "program": "dft", "known_error": "In our tests on 11 semiconductors with no atom heavier than tellurium, r²SCAN's split-off energies were typically 5% under the measured ones (in Carrier and Wei, arXiv:cond-mat/0403409), while its gaps are usually too narrow, and its spin splittings have had only one test against measurement (Sakano et al., arXiv:1205.3005)."}, "notes": ["The bands, and so the gap, were made self-consistent with spin–orbit coupling, with no atom moved.", "The crystal has an inversion, which with time reversal keeps every level twofold, so no band's spins are split.", "Coordinates of k are in the reciprocal axes of the conventional cell.", "The remaining notes are on the crystal's structure and ground state.", "In a wide-gap oxide of Ti, V, Nb, Ta, Mo or W, the gap in r²SCAN is typically 0 to 15% below the measured edge of absorption, by our tests."], "caution": "The crystal's structure or ground state is in some doubt; see the notes after the results.", "structure": {"cell": {"a": 3.971, "b": 12.324, "c": 10.93}, "sites": [["Sr", "8f", 0, 0.1408, 0.0697], ["W", "4c", 0, 0.8449, 0.25], ["O", "4c", 0, 0.3286, 0.25], ["O", "8f", 0, 0.0497, 0.6292], ["O", "8f", 0, 0.2647, 0.6194]], "relaxed_in": "r²SCAN", "starting_structure": "a calculated one from the Alexandria database"}, "values": {"r²SCAN_gap_without_the_coupling_eV": 3.31, "r²SCAN_gap_with_the_coupling_eV": 3.25, "valence_top_at": "zone-boundary point k = (0.5, 0.5, 0)", "conduction_bottom_at": "Γ", "valence_spin_splitting_meV": 0, "valence_spin_splitting_coefficient_α_eV_Å": 0, "conduction_spin_splitting_meV": 0, "conduction_spin_splitting_coefficient_α_eV_Å": 0}, "measured": ["Measured on Sr2WO5 (Pna21): band gap 4.0 eV (powder, UV-vis diffuse reflectance)."], "ground_state": {"method": "r²SCAN", "program": "dft", "energy_above_hull_meV_per_atom": 161, "magnetic_order": "none"}, "notes_on_the_results": {"notes": ["Without the coupling, neither edge is a threefold level that lies clear of the other bands, so no split-off energy is given.", "The remaining notes are on the crystal's structure and ground state.", "The crystal lies 161 meV per atom above another structure of this formula, one from our own calculations in space group C2/m.", "Another structure of this formula, one from the Materials Project in space group Pnma, lies 148 meV per atom below the crystal."]}, "run_times": {"this_property": ["r²SCAN+SOC single point with band energies (16 atoms, 48 k-points, with a search for the band edges over many further k-points): 14 s on 16 vCPUs (AMD EPYC)."]}}